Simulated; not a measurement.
{"formula": "ScPSe3S", "space_group": "P-1", "property": "point defect", "of": {"defect": "interstitial H"}, "method": {"name": "DD-RSH-CAM supercell at one k-point, with the atoms held where r²SCAN+rVV10 left them after a search in PBEsol, and corrected for its size", "program": "VASP 6.6.1, with our DFT code for the band gap and the permittivities, and pydefect 0.10.1 for the correction", "known_error": "Hydrogen's levels were 0.13 eV from measured ones on average in eight semiconductors."}, "notes": ["Charges from +1 to −1 were calculated, in a supercell of 48 atoms whose images lie 10.5 Å apart. There, at one mean-value k-point, away from Γ, VASP relaxed eleven defect structures with PBEsol, and then, with r²SCAN+rVV10, the best at each charge that the defect held. A relaxation stops, often at its first step in the second functional, once it is predicted to gain under 4 meV more in the first or 8 meV in the second, and that gain is counted. One that runs out of steps may have up to 50 meV left. The size correction (after Kumagai and Oba) uses a static permittivity of 5.7 to 13.4 by axis.", "Only its likeliest places were calculated, so a lower one may have been missed. Only the nearest neighbours are listed, so longer bonds may be left out.", "The remaining notes are on the crystal's structure and ground state.", "The gap in r²SCAN+rVV10 is typically 20 to 30% too narrow, by our tests."], "structure": {"cell": {"a": 6.499, "b": 6.728, "c": 6.955, "alpha": 84.63, "beta": 89.45, "gamma": 78.54}, "sites": [["Sc", "2i", 0.2114, 0.1869, 0.0653], ["P", "2i", 0.3133, 0.7764, 0.8094], ["Se", "2i", 0.0642, 0.0531, 0.7401], ["Se", "2i", 0.119, 0.5439, 0.787], ["Se", "2i", 0.4127, 0.2636, 0.374], ["S", "2i", 0.4138, 0.7886, 0.0874]], "relaxed_in": "r²SCAN+rVV10", "starting_structure": "a calculated one from the Open Quantum Materials Database"}, "values": {"host_band_gap_eV": 2.35, "stable_charges": [1, -1], "transition_levels": [{"charges": "+1/-1", "above_valence_band_eV": 1.66, "below_conduction_band_eV": 0.69}]}, "ground_state": {"method": "r²SCAN+rVV10", "program": "our DFT code", "energy_above_hull_meV_per_atom": 5, "magnetic_order": "none"}, "notes_on_the_results": {"notes": ["VASP then ran DD-RSH-CAM on three of the defect's structures and on the perfect cell, with the atoms held. Those are the states that were stable in r²SCAN or might become so, and the hybrid hasn't tested any other charge. The valence-band top is the perfect cell's highest level, moved by r²SCAN's step from its k-point to the true top, and the gap of 2.3 eV is DD-RSH-CAM's by our DFT code. DD-RSH-CAM's share of exact exchange falls from 100% at short range to 15% at long range, which is the inverse of the crystal's electronic permittivity, and is half way between at 0.4 Å.", "As the Fermi level rises through the gap, the defect's charge goes from +1 to −1. (+1/−1) lies 1.66 eV above the valence-band top and 0.69 eV below the conduction-band bottom. It takes more than one electron at once (negative U), and there the charge 0 lies 0.49 eV higher.", "Counting from the valence-band top, the study from r²SCAN+rVV10's energies, in HSE06's gap of 2.0 eV, has (+1/−1) at 1.30 eV. That puts (+1/−1) 0.70 eV below HSE06's conduction-band bottom.", "At a charge of +1, it has 1 S at 1.40 Å. At a charge of −1, it has 1 P at 1.42 Å, and one P atom has moved 1.1 Å towards it."]}, "run_times": {"this_property": ["Our DFT code, r²SCAN DFPT permittivity and Born charges with their ground state (12 atoms, 60 k-points, further k-points of its own for the field's response): 49 s on 16 vCPUs (AMD EPYC).", "Our DFT code, RPA@r²SCAN dielectric matrix at one q-point with its ground state (12 atoms, 2 k-points, 1,238 empty bands, 150 eV screening cutoff): 60 s on 16 vCPUs (Intel Xeon).", "Our DFT code, DD-RSH-CAM single point (12 atoms, 60 k-points): 2.7 min on 32 vCPUs (Intel Xeon).", "Our DFT code, DD-RSH-CAM's screened stand-in single point with band energies (12 atoms, 60 k-points, bands at 2 k-points): 2.9 min on 32 vCPUs (Intel Xeon).", "Our DFT code, r²SCAN single point (12 atoms, 36 k-points): 13 s on 4 vCPUs (AMD EPYC).", "Our DFT code, r²SCAN single point (12 atoms, 144 k-points): 13 s on 16 vCPUs (AMD EPYC).", "Our DFT code, r²SCAN single point with band energies (12 atoms, 36 k-points, bands at 101 k-points): 11 s on 16 vCPUs (AMD EPYC).", "Our DFT code, r²SCAN single point with band energies (12 atoms, 36 k-points, bands at 22 k-points): 18 s on 4 vCPUs (AMD EPYC).", "Our DFT code, HSE06 single point with band energies (12 atoms, 60 k-points, bands at 2 k-points): 2.8 min on 32 vCPUs (Intel Xeon).", "Our DFT code, r²SCAN single point with band energies (12 atoms, 72 k-points, bands at 4 k-points): 15 s on 4 vCPUs (AMD EPYC).", "Our DFT code, r²SCAN DFPT Γ-point phonons, permittivity and Born charges with their ground state (12 atoms, 60 k-points, further k-points of its own for the field's response): 69 s on 16 vCPUs (AMD EPYC).", "pydefect, finite-size charge corrections, 16 runs: 2 to 3 s each on 4 vCPUs (AMD EPYC), summing to 34 s.", "Its runs, timed or not, include those on the perfect crystal, and the semilocal search for the defect's structures."]}}